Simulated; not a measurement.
{"formula": "CuMg2GaS4", "space_group": "I-42m", "property": "refractive index and optical absorption", "method": {"name": "r²SCAN by independent particles, moved to HSE06's gap, without excitons, local fields, phonons or spin–orbit coupling", "program": "dft", "known_error": "In our tests on 54 crystals with direct gaps over 1.2 eV, it missed the refractive index measured below the gap by 3% on average, while Abbe numbers were about a quarter too high, and absorption near the edge was often only half the measured."}, "notes": ["The onsets share the error of HSE06's gap. In our tests on 80 compounds of Cu or Ag, HSE06 missed the measured gap by 0.35 eV on average, and was usually too narrow.", "The remaining notes are on the crystal's structure and ground state.", "r²SCAN puts Cu's and Ag's filled d levels too high, so such a compound's gap is typically 0.6 to 1.1 eV too narrow, and can close."], "structure": {"cell": {"a": 5.492, "c": 10.922}, "sites": [["Cu", "2a", 0, 0, 0], ["Mg", "4d", 0, 0.5, 0.25], ["Ga", "2b", 0, 0, 0.5], ["S", "8i", 0.2464, 0.2464, 0.384]], "relaxed_in": "r²SCAN", "starting_structure": "a calculated one, made by putting other elements into a structure from the Materials Project or the Crystallography Open Database and relaxing it with the learned potential PET-OMat"}, "values": {"refractive_index_at_long_wavelengths": 2.22, "electronic_permittivity": 4.92, "refractive_index_at_589_nm": 2.32, "refractive_index_at_589_nm_by_polarisation": {"across c": 2.35, "along c": 2.27}, "birefringence_at_long_wavelengths": 0.063, "birefringence_at_589_nm": 0.086, "abbe_number": 14, "onset_of_direct_absorption_at_1_per_μm_eV": 3.06, "onset_above_band_gap_eV": 0.1, "onset_of_direct_absorption_at_10_per_μm_eV": 3.66, "direct_absorption_at_589_nm_per_μm": 0, "efficiency_of_an_ideal_solar_cell_0.5_μm_thick_by_direct_absorption_percent": 4.0}, "ground_state": {"method": "r²SCAN", "program": "dft", "energy_above_hull_meV_per_atom": 38, "magnetic_order": "none"}, "notes_on_the_results": {"notes": ["Every transition is moved up by 0.90 eV, which makes the least direct gap 2.96 eV, as in HSE06. That is also its band gap.", "The transition across r²SCAN's least direct gap, at Γ, is allowed: its Kane energy 2|p|²/m is 1.1 eV, as a mean over polarisations (0.00 across c and 3.4 along c). Another strong transition lies only 0.09 eV higher, and isn't counted.", "Some polarisation reaches 1 per μm at 2.99 eV, and at 3.07 eV all of them do, a spread of 0.08 eV. By axis, it is first reached at 3.07 eV across c and 2.99 eV along c.", "Up to 10 eV, the mean ε₂, smoothed, has peaks of 4.4 at 4.0 eV, 3.5 at 5.4 eV and 10 at 8.1 eV.", "Sunlight (AM1.5G) offers 2.1 mA/cm² above the band gap of 2.96 eV, of which a film 500 nm thick on a mirror, with no reflection at its front, absorbs 1.7. With only the radiative loss of a perfect absorber with that gap, a film's efficiency would be 4.0%."]}, "run_times": {"this_property": ["HSE06 single point with band energies (8 atoms, 75 k-points, bands at 2 k-points): 25 s on 16 vCPUs (AMD EPYC).", "r²SCAN single point with independent-particle optics, 2 runs (8 atoms, 5×5×5 k-mesh): 12 s (1 k-point for the optics, 14 empty bands) and 56 s (33 empty bands) on 4 vCPUs (AMD EPYC).", "Together these used 11 vCPU-minutes."]}}